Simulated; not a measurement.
{"formula": "Sr3Ag2Fe2O5S2", "space_group": "I4/mmm", "property": "Bader charges", "method": {"name": "r²SCAN, with Bader's analysis of the density", "program": "our DFT code", "known_error": "In our tests on over 100 crystals, our DFT code's and VASP's mean charges of an element differed by 0.01 e in the median, and by about 0.3 e at most, in perchlorates, where our DFT code's match a calculation with all the electrons."}, "notes": ["Sites are numbered by element in the order of the structure's list, and are given only where an element's atoms differ by 0.05 e or more.", "A Bader charge is not an oxidation state: in a salt it's usually smaller, and in an alloy it also counts how the atoms share the space.", "Our own script averages the atoms' charges, and gives any maximum of the density on a bond between two like atoms of a non-metal or metalloid to those atoms.", "The remaining notes are on the crystal's structure and ground state.", "r²SCAN can choose the wrong magnetic order, or give one to a crystal that really has none."], "caution": "The crystal's structure or ground state is in some doubt; see the notes after the results.", "values": {"mean_charges_e": {"Ag": 0.31, "Sr": 1.59, "Fe": 1.73, "O": -1.34, "S": -1.08}, "charges_of_unlike_sites_e": {"Sr1": 1.64, "Sr2": 1.56, "O1": -1.29, "O2": -1.35}, "mean_basin_volumes_Å3": {"Ag": 17.7, "Sr": 16.5, "Fe": 8.3, "O": 13.2, "S": 24.4}}, "structure": {"cell": {"a": 3.954, "c": 27.646}, "sites": [["Ag", "4d", 0, 0.5, 0.25], ["Sr", "2a", 0, 0, 0], ["Sr", "4e", 0, 0, 0.1339], ["Fe", "4e", 0, 0, 0.4325], ["O", "2b", 0, 0, 0.5], ["O", "8g", 0, 0.5, 0.0766], ["S", "4e", 0, 0, 0.3157]], "relaxed_in": "r²SCAN", "starting_structure": "a calculated one from the Alexandria database"}, "ground_state": {"method": "r²SCAN", "program": "our DFT code", "energy_above_hull_meV_per_atom": 27, "magnetic_order": "antiferromagnetic"}, "notes_on_the_results": {"notes": ["The remaining notes are on the crystal's structure and ground state.", "Without a U, the gap in r²SCAN of a compound with moments on an open d shell can be several times too narrow."]}, "run_times": {"this_property": ["Our DFT code, r²SCAN single point with Bader charges (28 atoms, 100 k-points, spin-polarised): 48 s on 16 vCPUs (AMD EPYC)."]}}